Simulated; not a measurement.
{"formula": "WSe2", "space_group": "P6_3/mmc", "property": "a dopant's or impurity's charge states, levels and formation energy", "of": {"defect": "interstitial K"}, "series": ["Guests between the atoms in WSe2 (P6_3/mmc)", "K between the atoms in different crystals"], "results": {"r²SCAN+rVV10": {"method": {"name": "r²SCAN+rVV10 supercell at one k-point, searched from several starting structures in PBEsol, corrected for its size, and set against HSE06's band edges, with the energies of the states that are stable or nearly so from a larger supercell of 114 atoms at four k-points", "program": "VASP 6.6.1 for the supercells and the alignment of the band edges, and our DFT code for the host's permittivities, gap in HSE06 and competing phases, with our own scripts for the search, the relaxations and the size correction", "known_error": "As it's run here, against 10 measured levels of interstitials (all in Si or Ge), this method was 0.08 eV off on average, or 7% of the gap (18% at worst), where guessing mid-gap is 27% off. Any that it didn't find in the gap (2) count as at its edge. That passed our mark. The tests of the method as it's run here weren't blind: the calculation, and our rules for which values count, were refined after results on those cases had been seen, though nothing was fitted to them. Formation energies were checked only for 8 interstitial 3d metals in Si, and were 0.43 eV (16%) from measured ones on average, and mostly too low.", "formation_energies": "They are VASP's, all shifted by under 0.01 eV, which is our DFT code's difference from it on single points at a charge of +1, each with its own elements. That is because VASP's PAW files here are lighter."}, "values": {"host_band_gap_in_HSE06_eV": 1.5, "stable_charges": [1, 0], "transition_levels": [{"charges": "+1/0", "rests_on": "a hydrogen-like model with r²SCAN's band mass", "above_valence_band_eV": 1.45, "below_conduction_band_eV": 0.06, "kind": "shallow donor"}], "formation_energy_with_fermi_level_at_valence_band_top_eV": {"+1": 1.93, "0": 3.38}, "formation_energy_with_fermi_level_in_mid_gap_eV": 2.68, "growth_for_these_energies": {"favours_the_defect": "most", "chemical_potentials_from_elements_at_0_K_eV": {"K": -1.48}, "in_equilibrium_with": ["solid KW₃Se₃ (structure by analogy)", "solid K₂Se from the Materials Project"]}}, "bader_charges": {"method": "Bader's partition of r²SCAN+rVV10's density in our DFT code, on VASP's structures and spins, in units of e. They are usually much smaller than formal charges.", "by_the_cell's_charge": {"+1": {"guest": 0.73, "nearest_neighbours": [{"element": "Se", "count": 6, "mean_charge": -0.67, "in_the_perfect_crystal": -0.59}]}}}, "second_code": {"method": "Our DFT code repeated the stable states in r²SCAN+rVV10 as single points on VASP's structures and spins, with its own PAW files and its own energies of the elements. It then searched each for a lower electronic state, with the spin free and the atoms held. The structures, the band edges, any change in a larger supercell and any hydrogen-like estimate are taken from the first calculation, so those aren't checked.", "formation_energy_from_the_elements_in_mid_gap": {"VASP_eV": 1.21, "dft_eV": 1.2, "difference_as_percent": -0.3}, "search_by_charge": {"+1": "It found no state more than 0.05 eV lower."}}}, "HSE06": {"method": {"name": "HSE06 supercell at one k-point, with the atoms relaxed from where r²SCAN+rVV10 left them after a search in PBEsol, and corrected for its size, with r²SCAN+rVV10's changes of energy in a larger supercell of 114 atoms at four k-points", "program": "Our DFT code, after the semilocal runs in VASP 6.6.1, with our own scripts for the search, the relaxations and the size correction", "known_error": "As it's run here, against 9 measured levels of interstitials (all in Si or Ge), this method was 0.13 eV off on average, or 12% of the gap (28% at worst), where guessing mid-gap is 26% off. Any that it didn't find in the gap (2) count as at its edge. That missed our pass mark, since it lacked over a fifth of the levels. It gave no value for 1 more. The tests of the method as it's run here weren't blind: the calculation, and our rules for which values count, were refined after results on those cases had been seen, though nothing was fitted to them."}, "values": {"host_band_gap_eV": 1.51, "stable_charges": [1, 0], "transition_levels": [{"charges": "+1/0", "rests_on": "a hydrogen-like model with r²SCAN's band mass", "above_valence_band_eV": 1.46, "below_conduction_band_eV": 0.06, "kind": "shallow donor"}]}, "second_code": {"method": "For a random sample, VASP repeated this study in HSE06 with its own PAW files, from the same structures of r²SCAN's, which it relaxed. It shares the host's gap, the step from the supercell's k-point to the valence-band top, the permittivity and r²SCAN's changes in a larger supercell. It tried only the spins that r²SCAN had, and made no search for a lower state.", "formation_energy_from_the_elements_in_mid_gap": {"dft_eV": 1.54, "VASP_eV": 1.42, "difference_as_percent": -8.3}, "result": "Neither code has a settled deep level."}}, "DD-RSH-CAM": {"method": {"name": "DD-RSH-CAM supercell at one k-point, with the atoms relaxed from where r²SCAN+rVV10 left them after a search in PBEsol, and corrected for its size, with r²SCAN+rVV10's changes of energy in a larger supercell of 114 atoms at four k-points", "program": "Our DFT code, after the semilocal runs in VASP 6.6.1, with our own scripts for the search, the relaxations and the size correction", "known_error": "As it's run here, against 9 measured levels of interstitials (all in Si or Ge), this method was 0.23 eV off on average, or 20% of the gap (54% at worst), and mostly too high, where guessing mid-gap is 26% off. Any that it didn't find in the gap (2) count as at its edge. That missed our pass mark, since it lacked over a fifth of the levels. It gave no value for 1 more. The tests of the method as it's run here weren't blind: the calculation, and our rules for which values count, were refined after results on those cases had been seen, though nothing was fitted to them."}, "values": {"host_band_gap_eV": 1.51, "stable_charges": [1, 0], "transition_levels": [{"charges": "+1/0", "rests_on": "a hydrogen-like model with r²SCAN's band mass", "above_valence_band_eV": 1.45, "below_conduction_band_eV": 0.06, "kind": "shallow donor"}]}, "second_code": {"method": "For a random sample, VASP repeated this study in DD-RSH-CAM with its own PAW files, from the same structures of r²SCAN's, which it relaxed. It shares the host's gap, the step from the supercell's k-point to the valence-band top, the permittivity and r²SCAN's changes in a larger supercell. It tried only the spins that r²SCAN had, and made no search for a lower state.", "result": "Neither code has a settled deep level."}}}, "agreement": "The functionals r²SCAN+rVV10, HSE06 and DD-RSH-CAM agree that this defect can turn positive (a donor level), and that it is stable at a charge of +1 and 0. A level counts here however deep it is, and needn't dope the crystal. The one level that can be compared is (+1/0): r²SCAN+rVV10, HSE06 and DD-RSH-CAM make it shallow by the same hydrogen-like model, and differ by 1% of the gap. These results aren't independent: the hybrids start from r²SCAN+rVV10's structures and spins, or from each other's, and try no other charge, and r²SCAN+rVV10 takes HSE06's band edges.", "formation_energy_from_the_elements_in_mid_gap": {"about": "The guest comes from its element at 0 K, and any atom that it replaces returns to its own, so no compound limits their chemical potentials. The Fermi level is in the middle of HSE06's gap, and each method has its own lowest charge there. The elements have r²SCAN's structures and magnetic orders in each method, but for weak moments and moves worth under 0.05 eV, and any change that r²SCAN found in a larger supercell is added in each. Unless it's noted otherwise, the r²SCAN and rev-vdW-DF2 values are VASP's, shifted by our DFT code's difference from it on single points in r²SCAN. The HSE06 value comes from the same code and supercells as its levels, with no dispersion forces. The rev-vdW-DF2 value comes from single points in VASP on r²SCAN's structures and spins, at each charge within 0.5 eV of the lowest in r²SCAN. HSE06's and rev-vdW-DF2's formation energies haven't been checked against measurements.", "r²SCAN+rVV10": {"program": "VASP, shifted towards our DFT code", "charge": 1, "energy_eV": 1.2}, "HSE06": {"program": "our DFT code", "charge": 1, "energy_eV": 1.54, "by_charge_with_fermi_level_at_valence_band_top_eV": {"+1": 0.79}}, "rev-vdW-DF2": {"program": "VASP, shifted towards our DFT code", "charge": 1, "energy_eV": 1.31}, "agreement": {"on_the_sign": "they agree", "spread_eV": 0.34, "spread_as_percent_of_the_mean_size": 25}}, "explaining_quantities": {"about": "These are for the first supercell, and the charges that came out stable, except those whose energy is only an estimate. Each functional relaxes from the last one's structure, and stops once it's predicted to gain under 8 meV more (16 in r²SCAN, after its first step), so distances may be a few hundredths of an Å off its own minimum, or still the last one's. One k-point can split bonds that should be equal, by as much as 6% for a soft centre in a narrow gap, and so a splitting of that size doesn't show a real distortion. A guest's move off its site may be false too. Orbitals are Kohn–Sham ones at the supercell's one k-point, which misses the band edges, and count from that functional's own valence-band top with no correction for the cell's charge, so they aren't transition levels. The nearest atoms needn't all be bonded.", "host_band_edges_on_r²SCAN+rVV10's_structure_with_the_mean_potentials_aligned": {"r²SCAN+rVV10": {"valence_band_top_eV": 0.0, "conduction_band_bottom_eV": 1.12}, "HSE06": {"valence_band_top_eV": -0.2, "conduction_band_bottom_eV": 1.3}}, "host_static_permittivity_in_r²SCAN_principal_values": [6.3, 14.6, 14.6], "r²SCAN+rVV10": {"moments_and_shares": "within VASP's atomic spheres", "by_charge": {"+1": {"nearest_atoms_Å": {"Se": [2.75, 2.75, 2.76, 2.76, 2.76, 2.76]}, "largest_move_of_a_host_atom_Å": 0.28, "the_cell's_moment_μB": 0, "highest_filled_orbital": {"eV": -0.18, "percent_on_the_guest": 0}, "lowest_empty_orbital": {"eV": 1.43, "percent_on_the_guest": 0}}}}, "HSE06": {"moments_and_shares": "Hirshfeld's and Voronoi's, in our DFT code", "by_charge": {"+1": {"nearest_atoms_Å": {"Se": [2.76, 2.76, 2.76, 2.76, 2.76, 2.76]}, "largest_move_of_a_host_atom_Å": 0.27, "the_cell's_moment_μB": 0, "highest_filled_orbital": {"eV": -0.2, "percent_on_the_guest": 0}, "lowest_empty_orbital": {"eV": 1.86, "percent_on_the_guest": 0}}}}, "DD-RSH-CAM": {"moments_and_shares": "Hirshfeld's and Voronoi's, in our DFT code", "by_charge": {"+1": {"no_atom_moved_in_this_functional": true, "nearest_atoms_Å": {"Se": [2.76, 2.76, 2.76, 2.76, 2.77, 2.77]}, "largest_move_of_a_host_atom_Å": 0.28, "the_cell's_moment_μB": 0, "highest_filled_orbital": {"eV": -0.19, "percent_on_the_guest": 0}, "lowest_empty_orbital": {"eV": 1.85, "percent_on_the_guest": 0}}}}}, "structure": {"host": {"relaxed_in": "r²SCAN+rVV10", "relaxed_by": "our DFT code", "cell": {"a": 3.3, "c": 13.151}, "sites": [["W", "2c", "1/3", "2/3", 0.25], ["Se", "4f", "1/3", "2/3", 0.6234]], "starting_structure": "a measured one from the Crystallography Open Database"}, "defect_in_r²SCAN+rVV10": {"supercell_vectors_Å": [[9.9, 0.0, 0.0], [4.95, 8.574, 0.0], [0.0, 0.0, 13.151]], "the_16_nearest_atoms_from_the_guest_by_charge_Å": {"+1": [["Se", 0.0, -2.01, 1.88], ["Se", 0.0, 2.01, -1.88], ["Se", -1.74, 1.01, 1.88], ["Se", 1.74, -1.01, -1.88], ["Se", -1.75, -1.02, -1.88], ["Se", 1.75, 1.01, 1.88], ["W", 1.66, -0.96, 3.46], ["W", -1.66, 0.96, -3.46], ["W", 0.0, 1.92, 3.46], ["W", 0.0, -1.92, -3.46], ["W", -1.67, -0.96, 3.46], ["W", 1.67, 0.96, -3.46], ["Se", -3.3, -1.9, 1.77], ["Se", 3.3, 1.9, -1.77], ["Se", -3.3, 1.9, -1.77], ["Se", 3.3, -1.9, 1.77]]}}}, "notes": {"on all the methods": ["Charges from +1 to −1 were calculated, in a supercell of 54 atoms whose images lie 9.9 Å apart. There, at one mean-value k-point, away from Γ, VASP relaxed 20 defect structures with PBEsol, and then, with r²SCAN+rVV10, the best at each charge that the defect held. A relaxation stops, often at its first step in the second functional, once it is predicted to gain under 4 meV more in the first or 8 meV in the second (16 after its first step), and that gain is counted. One that runs out of steps may have up to 50 meV left. The size correction (after Kumagai and Oba) uses a static permittivity of 6.4 to 14.6 by axis. That correction takes the crystal as uniform, and served for the search's comparisons of sites, structures and spins in PBEsol and r²SCAN+rVV10, and for relaxation energies. For the formation energies and levels it was then replaced, in each functional and supercell, by a like correction for a Gaussian charge in a stack of dielectric slabs, one for each layer, with 0.7 Å of vacuum between them and the same overall permittivities. That includes a dipole across the nearest gap between layers, whose size was matched to the far atoms' potentials. None of the tests against measurements used the slabs. Of the structures in PBEsol, 12 began from random places, at a charge of +1. Where PBEsol left other forms near the best there, the lowest few were relaxed in r²SCAN+rVV10 too. That stage found no clearly lower state that is counted.", "At a charge of +1, it has 6 Se at 2.76 Å.", "Each layer's mean position in its plane was held, since in a supercell one defect can make whole layers slide, as it couldn't in a large crystal.", "Only its likeliest places and some random ones were calculated, so a lower one may have been missed.", "A guest that takes a host atom's site, and leaves that atom between the others, can count as this defect too, but the search often misses such forms. The values aren't compared with those of the two as separate defects, which may cost less.", "Only the nearest neighbours are listed, so longer bonds may be left out.", "Every value leaves out spin–orbit coupling, which in r²SCAN+rVV10 narrows the host's gap by 0.08 eV (7%).", "The host was relaxed with its symmetry kept. On a coarser k-mesh that both codes took, VASP's gap with the supercell's PAW files differs from our DFT code's in HSE06 by +0.019 eV (+1.3%), and in DD-RSH-CAM by +0.040 eV (+2.7%).", "DD-RSH-CAM's share of exact exchange comes from the electronic permittivity in r²SCAN, and wasn't made self-consistent. Fitted to the screening in the random-phase approximation on r²SCAN's bands, its inverse range is 1.36 Å⁻¹.", "The search can still miss a lower structure. In 91 settled defects of a random sample, twelve further random starting structures at each charge that they held lowered the least energy at some Fermi level by over 0.1 eV in 11, in r²SCAN's first supercell. The median of those falls was 0.4 eV (17% of the gap), and the largest 1.9 eV. Counting unstable charges too, 27 of 424 states fell by over 0.1 eV. This record's values include no such further random structures.", "To scale any error here, 0.1 eV is 6.7% of this crystal's gap in HSE06. The tests and other runs of ours that the methods' notes cite mostly used earlier builds of the programs."], "on r²SCAN+rVV10": ["Aligned by the mean electrostatic potential, HSE06's valence-band top lies 0.20 eV below r²SCAN+rVV10's, and its conduction-band bottom 0.18 eV above r²SCAN+rVV10's, whose gap is 1.12 eV with the supercell's settings. Unless it is said below, a deep level stays put while those edges move, so its depth changes by that edge's shift.", "With r²SCAN+rVV10, VASP also relaxed the states that are stable or nearly so in a larger supercell, of 114 atoms whose images lie 14.4 Å apart, and corrected them likewise. That changed their energies by +0.11 eV at +1. In that cell they and the perfect crystal were last relaxed with four k-points in place of one, which by itself changed their energies by up to 0.01 eV. The results include those changes, while the structures are the first cell's. Any other charge takes the change of the nearest one that was repeated. Counting from the valence-band top, the first cell alone gave (+1/0) shallow, about 0.056 eV from the conduction-band bottom by a hydrogen-like model. A still larger cell might move the formation energy by up to as much again, either way.", "The level (+1/0) is shallow: no deeper state of its electron was found by a search that began in PBEsol, and a hydrogen-like model with a calculated band mass of 0.5 free-electron masses binds it by roughly 0.056 eV.", "From its element at 0 K, whatever else that would form, it costs 1.48 eV less.", "The supercell's shape and volume were held, and the strain around this K reaches its images, so the formation energies may be too high or too low.", "The chemical potentials rest on energies at 0 K in r²SCAN+rVV10, by our DFT code, of the elements, the host and any competing phases, each relaxed within its symmetry and searched for lower magnetic states in small cells. Those phases were picked from lists of known and predicted crystals by earlier calculations and learned potentials' estimates, so one may have been missed. Unmeasured cells that seem to be only the host with a little of the guest weren't counted.", "The potentials depend on a compound of which our lists have no measured structure. If it isn't really so stable, the defect would usually cost less."], "on HSE06": ["Our DFT code then relaxed the perfect cell and two of the defect's structures in HSE06, on the same lattice but without dispersion forces. The perfect cell's atoms moved by up to 0.01 Å, which gained 0.03 eV, and the defect's structures were given the same moves beforehand. The valence-band top and the gap of 1.51 eV are HSE06's by our DFT code for the crystal's own cell, whose atoms were relaxed likewise, but on a k-mesh and with its symmetry kept. That widened the gap by 0.01 eV.", "At each structure's end our DFT code searched for a lower electronic state, with the net spin free. The atoms were held in that search, so it can miss a state that is lower only once they have moved. For the states that count it found none more than 0.03 eV lower.", "With r²SCAN+rVV10, VASP also relaxed the states that are stable or nearly so in a larger supercell, of 114 atoms whose images lie 14.4 Å apart, and corrected them likewise. That changed their energies by +0.11 eV at +1. In that cell they and the perfect crystal were last relaxed with four k-points in place of one, which by itself changed their energies by up to 0.01 eV. HSE06 wasn't run in that cell, and its energies at those charges are given the same changes. Any other charge takes the change of the nearest one that was repeated.", "As the Fermi level rises through the gap, the defect's charge goes from +1 to 0. (+1/0) is shallow: no deeper state of its electron was found, and a hydrogen-like model with a calculated band mass of 0.5 free-electron masses binds it by roughly 0.056 eV. No negative state was found to be stable in the gap.", "Counting from the valence-band top, the study from r²SCAN+rVV10's energies, in HSE06's gap of 1.50 eV on r²SCAN's structure, has (+1/0) shallow, about 0.056 eV from the conduction-band bottom by a hydrogen-like model.", "In HSE06 some of the charge is in a band at a charge of 0, so that state is left out.", "The defect's own relaxation in HSE06 gained 0.01 eV at +1.", "These further numbers aren't settled. A state at a charge of 0 isn't counted, since some of the charge is in a band. If it is counted, then by HSE06's own states, at +1 and 0, (+1/0) lies 0.07 eV inside the conduction band. The energy of so spread an electron depends on the cell. At its one k-point, the perfect crystal's lowest empty level lies 0.38 eV above the conduction-band bottom, and the electron gains up to 0.12 eV by exchange with itself.", "A shallow level's depth isn't the hybrid's own, since the model takes the mass and permittivity that the study in r²SCAN used."], "on DD-RSH-CAM": ["Our DFT code then relaxed the perfect cell and two of the defect's structures in DD-RSH-CAM, on the same lattice but without dispersion forces. The perfect cell's atoms moved by up to 0.01 Å, which gained 0.02 eV, and the defect's structures were given the same moves beforehand. The valence-band top and the gap of 1.51 eV are DD-RSH-CAM's by our DFT code for the crystal's own cell, whose atoms were relaxed likewise, but on a k-mesh and with its symmetry kept. That widened the gap by 0.01 eV. DD-RSH-CAM's share of exact exchange falls from 100% at short range to 8% at long range, which is the inverse of the crystal's electronic permittivity, and is half way between at 0.4 Å. Where a band edge is made of d levels whose shell isn't full, DD-RSH-CAM's gap can be far too wide: by 1 to 3 eV in the monoxides from MnO to NiO (Liu et al., 2020, J. Phys.: Condens. Matter 32, 015502). In our tests it is 0.7 eV too wide in TiO₂, whose shell is empty, and in LiCoO₂, whose cobalt has no moment, it is 6.5 eV where HSE06 gives 4.2.", "At each structure's end our DFT code searched for a lower electronic state, with the net spin free. The atoms were held in that search, so it can miss a state that is lower only once they have moved. For the states that count it found none more than 0.03 eV lower.", "With r²SCAN+rVV10, VASP also relaxed the states that are stable or nearly so in a larger supercell, of 114 atoms whose images lie 14.4 Å apart, and corrected them likewise. That changed their energies by +0.11 eV at +1. In that cell they and the perfect crystal were last relaxed with four k-points in place of one, which by itself changed their energies by up to 0.01 eV. DD-RSH-CAM wasn't run in that cell, and its energies at those charges are given the same changes. Any other charge takes the change of the nearest one that was repeated.", "As the Fermi level rises through the gap, the defect's charge goes from +1 to 0. (+1/0) is shallow: no deeper state of its electron was found, and a hydrogen-like model with a calculated band mass of 0.5 free-electron masses binds it by roughly 0.056 eV. No negative state was found to be stable in the gap.", "Counting from the valence-band top, the study from r²SCAN+rVV10's energies, in HSE06's gap of 1.5 eV, has (+1/0) shallow, about 0.056 eV from the conduction-band bottom by a hydrogen-like model.", "In DD-RSH-CAM some of the charge is in a band at a charge of 0, so that state is left out.", "The defect's own relaxation in DD-RSH-CAM gained 0.00 eV at +1.", "These further numbers aren't settled. A state at a charge of 0 isn't counted, since some of the charge is in a band. If it is counted, then by DD-RSH-CAM's own states, at +1 and 0, (+1/0) lies 0.04 eV inside the conduction band. The energy of so spread an electron depends on the cell. At its one k-point, the perfect crystal's lowest empty level lies 0.39 eV above the conduction-band bottom, and the electron gains up to 0.15 eV by exchange with itself.", "A shallow level's depth isn't the hybrid's own, since the model takes the mass and permittivity that the study in r²SCAN used."]}, "run_times": ["HSE06 single point, with a search for lower states, in our DFT code (54 atoms): 301 s on 8 vCPUs (AMD EPYC).", "HSE06 relaxation, with a search for lower states, in our DFT code, 3 runs (54 to 55 atoms): 198 to 1,006 s each on 8 vCPUs (AMD EPYC, Intel Xeon).", "HSE06 band edges of the host in our DFT code (6 atoms): 7 s on 16 vCPUs (AMD EPYC).", "HSE06 relaxation of the host's own cell in our DFT code (6 atoms): 26 s on 8 vCPUs (Intel Xeon).", "HSE06 band edges of the host in our DFT code (6 atoms): 41 s on 8 vCPUs (Intel Xeon).", "DD-RSH-CAM single point, with a search for lower states, in our DFT code (54 atoms): 548 s on 8 vCPUs (AMD EPYC).", "DD-RSH-CAM relaxation, with a search for lower states, in our DFT code, 3 runs (54 to 55 atoms): 205 to 3,609 s each on 8 vCPUs (AMD EPYC, Intel Xeon).", "DD-RSH-CAM band edges of the host in our DFT code (6 atoms): 7 s on 16 vCPUs (AMD EPYC).", "DD-RSH-CAM relaxation of the host's own cell in our DFT code (6 atoms): 17 s on 8 vCPUs (Intel Xeon).", "DD-RSH-CAM band edges of the host in our DFT code (6 atoms): 17 s on 8 vCPUs (AMD EPYC).", "HSE06 single point of a reference in our DFT code (1 atoms): 21 s on 8 vCPUs (Intel Xeon).", "r²SCAN+rVV10 single point, with a search for lower states, in our DFT code, 2 runs (54 to 55 atoms): 150 to 285 s each on 8 vCPUs (AMD EPYC, Intel Xeon).", "r²SCAN+rVV10 single point of a reference in our DFT code (1 atoms): 5 s on 8 vCPUs (AMD EPYC)."]}